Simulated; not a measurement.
{"formula": "Sr2MnPt3Sn4", "space_group": "P-4m2", "property": "orbital make-up of the electronic states", "method": {"name": "r²SCAN, with Löwdin's projections of the states", "program": "our DFT code", "known_error": "In our tests on 61 crystals, our DFT code and VASP agreed within 0.05 eV on a centre and 1 point on a share nine times in ten, but another choice of orbitals often changes a share by 10 to 60% of itself, and typically moves a centre by 0.1 eV, or by 0.3 for an early metal's d and 0.7 for a metal's p."}, "notes": ["Our DFT code projects the states on free atoms' orbitals, made orthogonal by Löwdin's method, and our own script averages over energy, so counts and shares are approximate.", "A shell's centre is the mean energy of the middle 80% of its filled states, over all its element's atoms, and its marks are the means around their 10% and 90% points. Its count includes its share of the bonds, so a formally empty shell has one too.", "Energies are from the Fermi level, and states are counted down to −12 eV, or −17 for Sn 5s and Sn 5p. A shell may have gaps between its marks, so its centre is a mean and needn't be a level. Weight in a distant band can pull a mark far out, and the centre too.", "Densities of states are of both spins, and are converged to about 5%, except beside narrow peaks and in dips. Those at the Fermi level are averaged over about 0.1 eV, so beside a steep edge they take in its tail.", "The rest of the states lies in shells that aren't named, such as most elements' outer s, or in no orbital, as between the atoms. Most metals' empty p shells aren't projected on, so their neighbours' counts and shares take in part of that weight.", "The empty d shell of Sr is projected on for the shares, and not for the counts.", "The d shell of Sr is wide enough to take in part of the neighbours' states, so its weight at the Fermi level can be too high.", "These states are calculated without spin–orbit coupling, which would split Pt 5d and Sn 5p.", "The remaining notes are on the crystal's structure and ground state.", "r²SCAN can give a metal moments that are too large, or that the real one lacks, and can choose the wrong order."], "caution": "The crystal's structure or ground state is in some doubt; see the notes after the results.", "structure": {"cell": {"a": 4.591, "c": 11.092}, "sites": [["Sr", "2g", 0, 0.5, 0.2479], ["Mn", "1a", 0, 0, 0], ["Pt", "1b", 0.5, 0.5, 0], ["Pt", "2g", 0, 0.5, 0.6259], ["Sn", "1c", 0.5, 0.5, 0.5], ["Sn", "1d", 0, 0, 0.5], ["Sn", "2g", 0, 0.5, 0.8673]], "relaxed_in": "r²SCAN", "starting_structure": "a calculated one from the Alexandria database"}, "values": {"filled_shells": {"Mn 3d": {"electrons_per_atom": 5.5, "centre_eV": -3.32, "lower_mark_eV": -4.3, "upper_mark_eV": -1.4}, "Pt 5d": {"electrons_per_atom": 9.2, "centre_eV": -3.41, "lower_mark_eV": -4.8, "upper_mark_eV": -1.8}, "Sn 5s": {"electrons_per_atom": 1.5, "centre_eV": -7.67, "lower_mark_eV": -9.7, "upper_mark_eV": -2.3}, "Sn 5p": {"electrons_per_atom": 3.1, "centre_eV": -2.99, "lower_mark_eV": -6.0, "upper_mark_eV": -0.5}}, "states_at_the_fermi_level_per_eV_per_atom": 0.41, "mean_states_per_eV_per_atom_in_ranges_from_the_fermi_level": {"−1.5 to 0 eV": 0.54, "−0.3 to 0 eV": 0.46, "0 to 0.3 eV": 0.42, "0 to 1.5 eV": 0.41}, "shares_at_the_fermi_level_percent": {"Sn 5p": 41, "Pt 5d": 19, "Sr 4d": 17, "Mn 3d": 11, "Sn 5s": 4, "the rest": 9}, "states_at_the_fermi_level_per_eV_per_atom_of_its_element": {"Sr 4d": 0.35, "Mn 3d": 0.43, "Pt 5d": 0.26, "Sn 5s": 0.038, "Sn 5p": 0.43}}, "ground_state": {"method": "r²SCAN", "program": "our DFT code", "energy_above_hull_meV_per_atom": 53, "magnetic_order": "ferromagnetic", "kind_of_order_is_decided_in_this_method": false}, "notes_on_the_results": {"notes": ["Within 1.5 eV of the Fermi level the density of states, per eV and atom and averaged over about 0.1 eV, is highest (0.60) at −0.50 eV. Within 1.5 eV of the Fermi level it is lowest (0.28) at +0.95 eV.", "The remaining notes are on the crystal's structure and ground state.", "The magnetic order is undecided, since the lowest states are too close to rank with confidence."]}, "run_times": {"this_property": ["Our DFT code, r²SCAN single point with density of states, 4 runs (10 atoms, 1,176-point k-mesh for the density of states, spin-polarised): from 93 s (256 k-points) to 2.6 min (720 k-points) on 16 vCPUs (AMD EPYC), summing to 8.0 min.", "Of these, the runs added for the analysis of the shells (methods run: r²SCAN) used 61 vCPU-minutes.", "Of these, the runs added for the analysis of the Fermi level (methods run: r²SCAN) used 67 vCPU-minutes.", "A calculation may also rest on runs that weren't added for it."]}}